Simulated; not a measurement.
{"formula": "Nb3BrCl7", "space_group": "Cm", "property": "electric field gradients and quadrupole couplings", "method": {"name": "r²SCAN+rVV10", "program": "dft", "known_error": "In our tests on 74 crystals, none a known magnet or with a U, 83 quadrupole couplings lay typically 10% from the measured ones, but small ones can be far off, and in four salts with nearly degenerate d orbitals Fe's Mössbauer splittings were mostly 1.6 to 3 times too large."}, "notes": ["The gradients are for atoms at rest. Vzz is the tensor's principal value of largest size. A coupling is the size of eQVzz/h, for the isotope's tabulated quadrupole moment Q (Stone, IAEA, INDC(NDS)-0833, 2021). A site's number counts its element's sites in the structure's order.", "The gradients are those of the magnetic state, whose order, uneven filling of the orbitals or slight distortion can give a site a gradient or an asymmetry that the structure's symmetry forbids. Where it makes a site's atoms differ, the largest is given. An NQR line leaves out the hyperfine field of that order, which would split it.", "The remaining notes are on the crystal's structure and ground state.", "r²SCAN+rVV10 can choose the wrong magnetic order, or give one to a crystal that really has none."], "caution": "Some of these results are doubtful; see the notes after them.", "structure": {"cell": {"a": 11.736, "b": 6.776, "c": 8.5, "beta": 131.79}, "sites": [["Nb", "2a", 0, 0, 0], ["Nb", "4b", 0.2089, 0.2073, 0.0024], ["Br", "2a", -0.0115, 0, 0.6874], ["Cl", "2a", 0.4291, 0, 0.2628], ["Cl", "2a", 0.5364, 0, 0.7922], ["Cl", "2a", 0.9095, 0, 0.2148], ["Cl", "4b", 0.1796, 0.2468, 0.2588], ["Cl", "4b", 0.2872, 0.2478, 0.7893]], "relaxed_in": "r²SCAN+rVV10", "starting_structure": "a calculated one from the Alexandria database"}, "values": {"sites": {"Nb1": {"Vzz_1e21_V_per_m2": 2.87, "asymmetry": 0.67, "isotope": "93Nb", "quadrupole_coupling_size_MHz": 22.2, "highest_NQR_line_MHz": 3.57}, "Nb2": {"Vzz_1e21_V_per_m2": 2.9, "asymmetry": 0.7, "isotope": "93Nb", "quadrupole_coupling_size_MHz": 22.4, "highest_NQR_line_MHz": 3.59}, "Br": {"Vzz_1e21_V_per_m2": 9.69, "asymmetry": 0.0, "isotope": "79Br", "quadrupole_coupling_size_MHz": 72.3, "highest_NQR_line_MHz": 36.2}, "Cl1": {"Vzz_1e21_V_per_m2": -9.41, "asymmetry": 0.18, "Vzz_axis": "at 90° to its shortest bond (to Nb)", "isotope": "35Cl", "quadrupole_coupling_size_MHz": 18.6, "highest_NQR_line_MHz": 9.35}, "Cl2": {"Vzz_1e21_V_per_m2": 8.45, "asymmetry": 0.9, "Vzz_axis": "along b", "isotope": "35Cl", "quadrupole_coupling_size_MHz": 16.7, "highest_NQR_line_MHz": 9.42}, "Cl3": {"Vzz_1e21_V_per_m2": -4.41, "asymmetry": 0.02, "Vzz_axis": "at 61° to its shortest bond (to Nb)", "isotope": "35Cl", "quadrupole_coupling_size_MHz": 8.72, "highest_NQR_line_MHz": 4.36}, "Cl4": {"Vzz_1e21_V_per_m2": -9.57, "asymmetry": 0.18, "Vzz_axis": "at 90° to its shortest bond (to Nb)", "isotope": "35Cl", "quadrupole_coupling_size_MHz": 18.9, "highest_NQR_line_MHz": 9.5}, "Cl5": {"Vzz_1e21_V_per_m2": 8.28, "asymmetry": 0.94, "Vzz_axis": "at 38° to its shortest bond (to Nb)", "isotope": "35Cl", "quadrupole_coupling_size_MHz": 16.4, "highest_NQR_line_MHz": 9.31}}}, "ground_state": {"method": "r²SCAN+rVV10", "program": "dft", "energy_above_hull_meV_per_atom": 6, "magnetic_order": "ferromagnetic", "kind_of_order_is_decided_in_this_method": false}, "notes_on_the_results": {"notes": ["By Löwdin's projections, Cl1's p orbital along the axis of Vzz holds 1.86 electrons, and the two across it 1.71 each on average; Cl2's p orbital along the axis of Vzz holds 1.70 electrons, and the two across it 1.85 each on average; Cl4's p orbital along the axis of Vzz holds 1.87 electrons, and the two across it 1.71 each on average. These counts move charge from anions to cations, so they compare only between sites with like neighbours, and to about 0.03 electron. In our tests an imbalance of under 0.2 electron followed the gradient poorly.", "Where the asymmetry is near 1, Vzz's sign and axis say little.", "The remaining notes are on the crystal's structure and ground state.", "The magnetic order is undecided, since the lowest states are too close to rank with confidence.", "The gap depends on the order: in r²SCAN+rVV10 and on the same k-points, another state, with opposed spins and no net moment, has a gap that is 0.12 eV wider.", "In r²SCAN+rVV10, a gap as narrow as this crystal's is often half the real one, or less."]}, "run_times": {"this_property": ["r²SCAN+rVV10 single point with electric field gradients (11 atoms, 192 k-points, spin-polarised): 58 s on 16 vCPUs (Intel Xeon).", "r²SCAN+rVV10 single point (11 atoms, 192 k-points, spin-polarised): 1.9 min on 16 vCPUs (Intel Xeon).", "Together these used 45 vCPU-minutes."]}}